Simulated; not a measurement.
{"formula": "C18H24Br4I2S8", "space_group": "C2/m", "property": "effective masses", "method": {"name": "r²SCAN+rVV10 without spin–orbit coupling or phonons, as the bare bands' conductivity masses, averaged over each edge's carriers at 300 K", "program": "The DFT code and BoltzTraP2 26.3.1"}, "notes": ["A carrier's mass is the harmonic mean over directions.", "The distance to the next band is the least at one k-point, among the states within 0.1 eV of the edge.", "A density-of-states mass gives the effective density of states at 300 K, and can lie under the conductivity mass where a band isn't parabolic.", "Coordinates of k are in the reciprocal axes of the conventional cell."], "caution": "The crystal's structure or ground state is in some doubt; see the notes after the results.", "values": {"electron_mass_mₑ": 4.3, "electron_masses_by_direction_mₑ": {"at 3° from the normal to the ab plane": 2.1, "along b": 7.1, "at 3° from a": 14}, "electron_density_of_states_mass_mₑ": 3.4, "effective_density_of_conduction_states_at_300_K_per_cm3": 1.5e+20, "conduction_bottom_at": "zone-boundary point k = (0, 1, 0.5)", "distance_to_the_next_conduction_band_eV": 1.6, "hole_mass_mₑ": 4.9, "hole_masses_by_direction_mₑ": {"at 3° from the normal to the ab plane": 2.8, "along b": 5.0, "at 3° from a": 17}, "hole_density_of_states_mass_mₑ": 6.4, "effective_density_of_valence_states_at_300_K_per_cm3": 4e+20, "valence_top_at": "zone-boundary point k = (0.5, 0.5, 0)", "distance_to_the_next_valence_band_eV": 0.34}, "structure": {"cell": {"a": 13.326, "b": 18.848, "c": 6.181, "beta": 98.16}, "sites": [["C", "4g", 0, 0.0373, 0], ["C", "8j", 0.0417, 0.1686, 0.0811], ["C", "8j", 0.0577, 0.3139, 0.0244], ["C", "8j", 0.112, 0.3226, 0.8245], ["C", "8j", 0.1056, 0.3992, 0.7437], ["H", "8j", 0.0275, 0.4176, 0.7017], ["H", "8j", 0.0799, 0.3582, 0.136], ["H", "8j", 0.0798, 0.2859, 0.6958], ["H", "8j", 0.144, 0.4347, 0.8691], ["H", "8j", 0.1429, 0.4046, 0.5984], ["H", "8j", 0.1915, 0.3078, 0.8686], ["S", "8j", 0.0863, 0.0861, 0.1683], ["S", "8j", 0.1066, 0.2403, 0.2032], ["I", "4i", 0.2103, 0, 0.6771], ["Br", "8j", 0.2011, 0.1434, 0.6662]], "relaxed_in": "r²SCAN+rVV10", "starting_structure": "a measured one from the Crystallography Open Database"}, "ground_state": {"method": "r²SCAN+rVV10", "program": "dft", "energy_above_hull_meV_per_atom": 103, "magnetic_order": "none"}, "notes_on_the_results": {"notes": ["The remaining notes are on the crystal's structure and ground state.", "In our tests on crystals of molecules, so narrow a gap in r²SCAN+rVV10 was typically 25 to 40% narrower than HSE06's, which may itself be too narrow."], "on_the_method": {"known_error": "We have no test on crystals of molecules or on bands as narrow as its electrons' and holes', whose masses depend strongly on the functional, and whose real carriers often hop as small polarons."}}, "run_times": {"this_property": ["r²SCAN+rVV10 single point with band energies, 6 runs (56 atoms, 32 k-points): from 8 s (bands at 1 k-point) to 2.4 min (bands at 320 k-points) on 16 vCPUs, summing to 6.2 min.", "BoltzTraP2, band interpolation and Boltzmann transport (56 atoms, 3 bands, 194 irreducible k-points): 3 s on 4 vCPUs (AMD EPYC).", "Together these used 1.7 vCPU-hours."]}}